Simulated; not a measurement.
{"formula": "Sc3Rh2Zn", "space_group": "P4/mmm", "property": "orbital make-up of the electronic states", "method": {"name": "r²SCAN, with Löwdin's projections of the states", "program": "our DFT code", "known_error": "In our tests on 61 crystals, our DFT code and VASP agreed within 0.05 eV on a centre and 1 point on a share nine times in ten, but another choice of orbitals often changes a share by 10 to 60% of itself, and typically moves a centre by 0.1 eV, or by 0.3 for an early metal's d and 0.7 for a metal's p."}, "notes": ["Our DFT code projects the states on free atoms' orbitals, made orthogonal by Löwdin's method, and our own script averages over energy, so counts and shares are approximate.", "A shell's centre is the mean energy of the middle 80% of its filled states, over all its element's atoms, and its marks are the means around their 10% and 90% points. Its count includes its share of the bonds, so a formally empty shell has one too.", "In our tests against measurement (in arXiv:1505.05245 and arXiv:2007.11150), r²SCAN put the d states of Zn and Cd 1.6 to 3.2 eV too high.", "Energies are from the Fermi level, and states are counted down to −12 eV, or −17 for Sc 3d and Zn 3d. A shell may have gaps between its marks, so its centre is a mean and needn't be a level. Weight in a distant band can pull a mark far out, and the centre too.", "Densities of states are of both spins, and are converged to about 5%, except beside narrow peaks and in dips. Those at the Fermi level are averaged over about 0.1 eV, so beside a steep edge they take in its tail.", "The rest of the states lies in shells that aren't named, such as most elements' outer s, or in no orbital, as between the atoms. Most metals' empty p shells aren't projected on, so their neighbours' counts and shares take in part of that weight.", "The d shell of Sc is wide enough to take in part of the neighbours' states, so its weight in the filled states and at the Fermi level can be too high."], "values": {"filled_shells": {"Sc 3d": {"electrons_per_atom": 1.9, "centre_eV": -2.31, "lower_mark_eV": -4.2, "upper_mark_eV": -0.4}, "Rh 4d": {"electrons_per_atom": 8.4, "centre_eV": -2.93, "lower_mark_eV": -4.0, "upper_mark_eV": -1.8}, "Zn 3d": {"electrons_per_atom": 9.9, "centre_eV": -7.29, "lower_mark_eV": -7.4, "upper_mark_eV": -7.1}}, "states_at_the_fermi_level_per_eV_per_atom": 0.41, "mean_states_per_eV_per_atom_in_ranges_from_the_fermi_level": {"−1.5 to 0 eV": 0.47, "−0.3 to 0 eV": 0.39, "0 to 0.3 eV": 0.5, "0 to 1.5 eV": 0.8}, "shares_at_the_fermi_level_percent": {"Sc 3d": 52, "Rh 4d": 21, "the rest": 27}, "states_at_the_fermi_level_per_eV_per_atom_of_its_element": {"Sc 3d": 0.42, "Rh 4d": 0.25, "Zn 3d": 0.011}}, "structure": {"cell": {"a": 3.217, "c": 9.972}, "sites": [["Sc", "1a", 0, 0, 0], ["Sc", "2g", 0, 0, 0.3229], ["Rh", "2h", 0.5, 0.5, 0.1638], ["Zn", "1d", 0.5, 0.5, 0.5]], "relaxed_in": "r²SCAN", "starting_structure": "a calculated one from the Alexandria database"}, "ground_state": {"method": "r²SCAN", "program": "our DFT code", "energy_above_hull_meV_per_atom": 5, "magnetic_order": "none"}, "notes_on_the_results": {"notes": ["Within 1.5 eV of the Fermi level the density of states, per eV and atom and averaged over about 0.1 eV, is highest (1.32) at the upper end of that range. Within 1.5 eV of the Fermi level it is lowest (0.29) at −1.15 eV."]}, "run_times": {"this_property": ["Our DFT code, r²SCAN single point with density of states (6 atoms, 484 k-points, 2,800-point k-mesh for the density of states): 42 s on 4 vCPUs (Intel Xeon)."]}}